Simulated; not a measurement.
{"material": "amorphous SiO₂/largely crystalline HfO₂ with an oxide layer of 50% Ba and 50% Bi", "family": "dipole layers between amorphous silica and largely crystalline hafnia", "design": {"dopant": "Ba", "codopant": "Bi", "share": 50}, "added_cations_1e14_per_cm2": {"Ba": 3.63, "Bi": 3.63}, "method": "Learned potentials made this structure. NEP89 quenched the two films, and PET-MAD relaxed them, and then, with every mass set to 25 u, melted the middle of the stack at 5000 K, held it at 3200 K for 4.5 ps, cooled it to 1400 K in 9 ps and then to 100 K, and relaxed it. r²SCAN at 500 eV (PAW, Γ point, dipole correction) then relaxed it for up to 12 steps, towards 0.12 eV/Å. Atoms tagged 0 stayed where the potentials put them, and those tagged 2 moved as one body. The undoped stacks' and crystalline oxides' values were calculated beforehand in the DFT code, with the same PAW files. A threshold shift is the vacuum step of a blank, which is the same stack with a layer of HfO₂, less this stack's.", "check_against_measurements": "This method missed its check: for six elements, differences between mean shifts were 0.32 V off, where 0.25 was allowed and predicting no change gives 0.44. That supports a large change's direction, and not its size. The other quantities are unchecked. No measured shift was compared for Ba. No measured shift was compared for Bi.", "limits": "There is no silicon channel, gate metal or fixed charge, and the layer was put at the interface by hand. The potentials have no explicit long-range electrostatics. PET-MAD's energies favour large dipoles more than r²SCAN's do, so it probably exaggerates differences between layers. The slab's free faces can set its gap. The melt's height is fixed by an assumed volume for each oxide, which the added thickness mostly repeats.", "note": "This is one small glass. Its step scatters from glass to glass by 0.6 to 1.2 V, depending on the layer, so only the mean of many is a prediction. A state's shares are as the DFT code divides it among the atoms, and another division would give other shares.", "zero_of_the_shifts": "The blank only adds HfO₂ to HfO₂, which should shift nothing, yet its vacuum step lies 0.26 ± 0.05 V from that of the stack with no layer, for an unknown cause. So the zero of these shifts is unsure by about that much, and those from the blank were mostly more negative than the measured ones.", "threshold_shift_of_all_cells_V": {"mean": -1.156, "standard_error": 0.077, "cells": 127, "mean_from_the_stack_with_no_layer": -0.893}, "r2SCAN": {"vacuum_step_hafnia_less_silica_eV": -0.986, "slab_gap_eV": 2.869, "highest_filled_state_shares": {"O": 0.94, "Si": 0.06, "Hf": 0.0, "Ba": 0.0, "Bi": 0.0}, "lowest_empty_state_shares": {"O": 0.41, "Si": 0.0, "Hf": 0.03, "Ba": 0.05, "Bi": 0.5}, "threshold_shift_V": -0.709, "largest_force_left_eV_per_angstrom": 0.191, "dopants": {"Ba": {"effective_coordination_number": 5.61, "oxygen_bond_angstrom": 2.73, "share_of_its_oxygens_on_Si": 0.1, "share_of_its_oxygens_on_Hf": 0.86}, "Bi": {"effective_coordination_number": 3.37, "oxygen_bond_angstrom": 2.131, "share_of_its_oxygens_on_Si": 0.18, "share_of_its_oxygens_on_Hf": 0.64}}, "Si_O_Si_bridges": 46, "oxygens_on_one_Si": 4, "O_O_bonds": 0}, "structure_from_the_learned_potentials": {"cell_angstrom": [10.5, 10.5, 30.0], "elements": "O O O O O Si Si O O O O O O O Si O O Si O O O Si Si Si Si O O Si O O O Si O Si O O O O O O O Si O O O Si O Si O O Si Si O O Si O Si O O Si Si O O O Si O Si O O Si O Si O O O O Hf Hf O Hf Hf O O O O O O O O Hf O O Hf Hf O Hf O Hf Hf O O O Hf O Hf Hf O Hf O Hf O O O O Hf O Hf Hf O Hf O Hf O Hf O O O O O O O O O O O O O O O Hf Hf Hf O O O O Ba Ba O O Bi Bi O O Ba O O Ba O O Bi Bi", "tags": "000100001100000111100001011101001111100100100110101111101101001110011110211212212211111222212122211111211222112122121222111211122212112221212112111111111111111111", "positions_angstrom": [[8.595, 2.858, 5.351], [7.49, 2.323, 7.661], [4.572, 2.184, 7.945], [4.216, 6.342, 12.164], [8.938, 7.068, 8.602], [7.246, 3.088, 6.252], [4.482, 1.883, 6.356], [7.182, 4.684, 6.534], [7.684, 3.239, 11.946], [4.662, 0.053, 9.623], [0.291, 10.341, 8.015], [3.583, 8.041, 5.899], [9.866, 8.601, 6.309], [5.073, 6.066, 6.463], [10.054, 2.414, 5.953], [9.9, 4.604, 11.779], [1.749, 5.46, 12.189], [4.948, 1.623, 9.43], [3.982, 2.367, 10.489], [5.875, 2.416, 5.672], [7.478, 7.368, 6.501], [3.532, 6.531, 6.503], [8.811, 2.454, 8.583], [3.837, 7.948, 12.097], [6.568, 6.095, 7.038], [8.807, 3.726, 9.532], [2.094, 0.083, 10.439], [4.027, 2.264, 12.097], [2.935, 6.519, 8.024], [3.356, 4.942, 10.14], [10.207, 0.818, 5.615], [3.209, 9.513, 6.487], [3.756, 3.791, 12.622], [9.206, 8.34, 11.322], [2.948, 1.2, 12.706], [0.3, 0.431, 12.56], [9.036, 1.151, 9.5], [2.65, 5.409, 5.689], [6.499, 6.269, 8.659], [6.451, 1.832, 10.072], [4.184, 0.282, 6.111], [2.167, 3.931, 6.23], [0.927, 5.666, 9.685], [8.343, 9.506, 8.128], [10.048, 2.59, 7.563], [7.695, 6.736, 9.65], [5.558, 1.834, 12.548], [9.527, 10.202, 9.025], [7.712, 5.589, 10.787], [0.786, 3.398, 5.527], [3.286, 5.094, 11.753], [1.559, 1.092, 11.666], [9.941, 9.377, 10.33], [3.515, 8.366, 10.552], [0.47, 5.714, 11.234], [2.064, 4.099, 7.865], [3.268, 9.711, 9.673], [1.186, 2.588, 11.428], [1.741, 9.798, 5.891], [8.528, 4.238, 11.014], [8.673, 8.107, 7.333], [3.147, 9.31, 8.089], [10.204, 7.097, 11.511], [2.506, 8.209, 12.983], [9.251, 0.113, 12.957], [3.262, 2.797, 5.826], [2.335, 5.307, 8.935], [5.122, 8.693, 12.7], [8.0, 0.713, 12.059], [6.922, 1.826, 11.633], [8.953, 0.538, 14.475], [0.245, 10.005, 6.425], [3.966, 2.79, 24.582], [4.629, 2.807, 20.774], [4.796, 0.676, 18.635], [1.524, 2.789, 24.643], [9.134, 1.244, 20.485], [2.673, 4.539, 24.217], [9.174, 8.038, 22.629], [3.811, 8.129, 20.533], [0.085, 6.288, 23.119], [9.214, 9.794, 24.579], [5.17, 6.285, 21.001], [2.621, 6.513, 20.553], [2.27, 1.589, 19.271], [5.123, 9.774, 20.967], [4.85, 4.339, 15.794], [9.214, 2.793, 24.581], [6.772, 2.791, 24.636], [2.672, 1.038, 24.216], [6.453, 1.041, 22.818], [2.608, 9.621, 20.22], [7.919, 4.54, 24.21], [3.774, 4.676, 20.466], [1.524, 9.787, 24.642], [0.087, 2.79, 23.113], [9.176, 1.047, 22.625], [3.44, 5.447, 16.695], [3.74, 0.899, 20.362], [7.451, 5.261, 18.094], [6.701, 2.44, 15.912], [5.045, 8.034, 18.911], [2.673, 8.037, 24.219], [8.886, 4.199, 15.449], [1.15, 6.09, 19.206], [5.335, 6.291, 23.109], [6.449, 4.541, 22.819], [7.92, 8.04, 24.211], [10.325, 7.636, 18.867], [7.306, 0.648, 15.638], [3.926, 1.041, 22.631], [4.719, 5.126, 18.699], [6.773, 6.291, 24.634], [3.966, 9.793, 24.588], [9.177, 7.886, 20.467], [3.924, 8.045, 22.632], [6.374, 6.451, 19.322], [7.922, 1.041, 24.208], [1.201, 1.04, 22.827], [0.088, 9.788, 23.112], [7.57, 8.171, 19.256], [1.053, 2.789, 18.277], [5.608, 10.367, 15.077], [5.335, 2.79, 23.11], [2.083, 4.227, 19.601], [10.232, 4.596, 18.681], [10.405, 2.865, 21.054], [1.199, 4.541, 22.831], [1.526, 6.288, 24.649], [3.969, 6.291, 24.585], [9.986, 9.778, 20.843], [6.774, 9.791, 24.637], [10.438, 6.242, 21.005], [7.397, 0.439, 20.066], [9.171, 4.546, 22.626], [3.922, 4.544, 22.629], [9.214, 6.29, 24.59], [7.357, 10.315, 17.357], [1.201, 8.035, 22.83], [6.296, 9.795, 18.996], [5.335, 9.791, 23.113], [9.164, 4.469, 20.501], [9.978, 1.506, 18.72], [6.451, 8.042, 22.82], [7.746, 8.02, 10.658], [2.108, 5.776, 15.074], [6.359, 2.866, 18.501], [0.919, 9.905, 18.24], [7.9, 6.11, 20.637], [4.123, 7.539, 15.56], [6.667, 4.28, 14.689], [8.825, 5.896, 16.656], [7.915, 3.001, 20.366], [7.082, 6.252, 15.465], [3.754, 1.73, 16.109], [9.031, 9.0, 12.788], [1.285, 1.633, 16.62], [0.675, 3.482, 14.266], [2.274, 6.803, 17.731], [2.344, 3.898, 17.003], [2.102, 7.817, 14.985], [5.878, 8.264, 14.611]]}, "structure_after_r2SCAN": {"cell_angstrom": [10.5, 10.5, 30.0], "elements": "O O O O O Si Si O O O O O O O Si O O Si O O O Si Si Si Si O O Si O O O Si O Si O O O O O O O Si O O O Si O Si O O Si Si O O Si O Si O O Si Si O O O Si O Si O O Si O Si O O O O Hf Hf O Hf Hf O O O O O O O O Hf O O Hf Hf O Hf O Hf Hf O O O Hf O Hf Hf O Hf O Hf O O O O Hf O Hf Hf O Hf O Hf O Hf O O O O O O O O O O O O O O O Hf Hf Hf O O O O Ba Ba O O Bi Bi O O Ba O O Ba O O Bi Bi", "tags": "000100001100000111100001011101001111100100100110101111101101001110011110211212212211111222212122211111211222112122121222111211122212112221212112111111111111111111", "positions_angstrom": [[8.595, 2.858, 5.351], [7.49, 2.323, 7.661], [4.572, 2.184, 7.945], [4.194, 6.594, 12.144], [8.938, 7.068, 8.602], [7.246, 3.088, 6.252], [4.482, 1.883, 6.356], [7.182, 4.684, 6.534], [7.664, 3.28, 11.938], [4.627, 0.094, 9.65], [0.291, 10.341, 8.015], [3.583, 8.041, 5.899], [9.866, 8.601, 6.309], [5.073, 6.066, 6.463], [10.054, 2.414, 5.953], [9.902, 4.6, 11.786], [1.769, 5.544, 12.194], [4.969, 1.647, 9.432], [4.068, 2.535, 10.426], [5.875, 2.416, 5.672], [7.478, 7.368, 6.501], [3.532, 6.531, 6.503], [8.811, 2.454, 8.583], [3.656, 8.172, 12.077], [6.568, 6.095, 7.038], [8.787, 3.734, 9.521], [2.066, 0.305, 10.248], [4.007, 2.458, 12.026], [2.935, 6.519, 8.024], [3.393, 5.076, 10.141], [10.207, 0.818, 5.615], [3.209, 9.513, 6.487], [3.828, 3.99, 12.592], [9.267, 8.36, 11.316], [2.799, 1.504, 12.534], [0.223, 0.777, 12.158], [9.03, 1.147, 9.511], [2.65, 5.409, 5.689], [6.499, 6.269, 8.659], [6.471, 1.802, 10.101], [4.184, 0.282, 6.111], [2.167, 3.931, 6.23], [0.929, 5.693, 9.679], [8.343, 9.506, 8.128], [10.048, 2.59, 7.563], [7.697, 6.755, 9.656], [5.482, 1.948, 12.553], [9.527, 10.202, 9.025], [7.724, 5.608, 10.787], [0.786, 3.398, 5.527], [3.329, 5.298, 11.739], [1.532, 1.418, 11.36], [9.999, 9.328, 10.265], [3.244, 8.468, 10.53], [0.48, 5.703, 11.227], [2.064, 4.099, 7.865], [3.197, 9.809, 9.634], [1.272, 2.879, 10.912], [1.741, 9.798, 5.891], [8.535, 4.25, 11.004], [8.673, 8.107, 7.333], [3.147, 9.31, 8.089], [10.189, 7.075, 11.542], [2.375, 8.283, 13.041], [9.368, 0.277, 12.834], [3.262, 2.797, 5.826], [2.335, 5.307, 8.935], [4.85, 9.143, 12.519], [7.891, 0.774, 12.243], [6.863, 1.886, 11.679], [9.39, 0.701, 14.391], [0.245, 10.005, 6.425], [4.622, 3.843, 24.503], [5.307, 3.84, 20.704], [5.423, 1.732, 18.537], [2.18, 3.843, 24.563], [9.772, 2.296, 20.407], [3.329, 5.592, 24.138], [9.83, 9.092, 22.549], [4.493, 9.164, 20.467], [0.741, 7.341, 23.039], [9.87, 10.847, 24.499], [5.843, 7.315, 20.92], [3.312, 7.566, 20.418], [2.822, 2.56, 19.347], [5.803, 10.828, 20.88], [5.73, 5.107, 15.85], [9.87, 3.846, 24.502], [7.428, 3.844, 24.556], [3.328, 2.092, 24.137], [7.109, 2.094, 22.738], [3.306, 10.632, 20.093], [8.575, 5.594, 24.13], [4.475, 5.687, 20.389], [2.18, 10.84, 24.562], [0.743, 3.844, 23.033], [9.832, 2.1, 22.545], [4.265, 6.134, 16.791], [4.416, 1.954, 20.283], [8.086, 6.357, 17.967], [7.13, 2.927, 15.316], [5.699, 9.054, 18.828], [3.329, 9.091, 24.139], [9.23, 4.84, 15.643], [1.804, 7.103, 19.154], [5.991, 7.344, 23.029], [7.105, 5.594, 22.739], [8.576, 9.093, 24.131], [11.006, 8.67, 18.772], [7.685, 1.1, 15.367], [4.582, 2.094, 22.551], [5.439, 6.141, 18.621], [7.429, 7.345, 24.554], [4.622, 10.846, 24.508], [9.853, 8.933, 20.379], [4.58, 9.098, 22.552], [7.06, 7.504, 19.255], [8.578, 2.094, 24.128], [1.857, 2.093, 22.747], [0.744, 10.842, 23.032], [8.23, 9.242, 19.214], [1.754, 3.825, 18.306], [6.059, 10.592, 14.976], [5.991, 3.844, 23.03], [2.723, 5.266, 19.629], [10.913, 5.596, 18.6], [11.044, 3.916, 20.971], [1.855, 5.595, 22.752], [2.182, 7.342, 24.57], [4.625, 7.344, 24.506], [10.638, 10.831, 20.739], [7.43, 10.845, 24.557], [11.106, 7.293, 20.927], [8.047, 1.542, 19.89], [9.827, 5.6, 22.546], [4.578, 5.598, 22.549], [9.87, 7.343, 24.51], [7.861, 11.297, 17.224], [1.857, 9.088, 22.75], [6.916, 10.827, 18.936], [5.991, 10.845, 23.033], [9.82, 5.506, 20.433], [10.635, 2.546, 18.655], [7.107, 9.095, 22.74], [7.779, 8.036, 10.688], [2.54, 6.032, 15.289], [7.237, 3.786, 18.119], [1.536, 10.962, 18.205], [8.579, 7.163, 20.552], [4.549, 7.884, 15.36], [7.326, 5.036, 14.524], [9.424, 6.777, 16.469], [8.562, 4.077, 20.197], [7.796, 7.112, 15.209], [4.387, 2.512, 16.038], [9.178, 9.154, 12.721], [1.816, 2.757, 16.524], [0.998, 3.905, 14.441], [2.918, 7.516, 17.567], [3.522, 4.459, 17.326], [2.425, 8.077, 15.147], [6.115, 8.659, 14.13]]}, "run_times": ["melt and quench of 2 cells with the learned potential PET-MAD, 64 runs (162 atoms): 2,281 to 5,493 s each on 4 vCPUs (AMD EPYC, Intel Xeon).", "r²SCAN relaxation, 128 runs (162 atoms): 98 to 1,058 s each on 16 vCPUs (AMD EPYC, Intel Xeon).", "HSE06 single point, 4 runs (162 atoms): 398 to 1,083 s each on 16 vCPUs (AMD EPYC, Intel Xeon)."]}